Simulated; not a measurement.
{"subject": "A step of wet etching: the Ga–P bond of Ga(OH)₂(H₂O)–PH₂, attacked in water by HF, with 3 further water molecules", "context": "The cluster is a free molecule that stands for one site of GaP, with no lattice to hold it. A metal starts with at most four neighbours here, fewer than it has in many solids, and so may react far more easily than its film. Its levels include its uptake of water, which is taken to be fast, so they aren't like for like with a nonmetal's. It can take up only the case's own few waters, which it shares with any second metal, so it may still have too few. The etchant is met in dilute HF. Clusters and etchants are crossed systematically, so this needn't be a workable etch, and one step's rate isn't a film's etch rate.", "cluster_smiles": "[OH][Ga:1]([OH])(<-[OH2])[PH2:2]", "etchant_smiles": "[FH:3]", "numbered_atoms": "1 is the centre, 2 leaves it, and 3 or an atom like it attacks. Protons on N, O, S and halogens are free to move, so the names are of the starting forms.", "total_charge": 0, "method": {"search": "A learned potential (OrbMol-v2), with a correction for the solvent that we fitted to DFT, searched at random for the complexes, intermediates and saddles, with protons passing directly or by way of the other molecules. It kept only paths on which the named etchant breaks the named bond, though a water may bind the centre too, and which leave the cluster's other bonds whole. So an attack by another of the molecules, on another bond or on a capping group may be faster. Most of that search ran on a quicker network that we taught to copy the potential, which then refined the lowest. A second search tried more of the waters on each metal, and other ways of sharing them and their protons, at the minima and saddles of the likelier paths, and a third did so again at those that then seemed to decide the barrier. DFT converged those that seemed clearly lower, and ωB97M-V chose among them. B3LYP-D4 binds each of a metal's ligands about 10 kJ/mol more weakly than ωB97M-V. That, and its liking for H₃O⁺, were then allowed for in choosing those forms, the paths and the side wells. All structures are closed shells, so no path by way of radicals, or of the solid's own electrons and holes, was searched.", "structures_and_vibrations": "B3LYP-D4 in PySCF, in a C-PCM continuum of water with SMD's radii (but at least 2 Å for metals), then converged the lowest candidates, followed each saddle downhill to both its ends by relaxations in short steps, and gave the vibrations, by differences of its forces. Its basis is def2-SVP on H to F, and def2-TZVP on heavier atoms without the main groups' f functions, with diffuse functions on N, chalcogens and halogens. Every structure, vibration and energy here is from DFT or beyond. ", "energies": "Final energies are single points by PySCF, in the def2-TZVPD basis with density fitting, in SMD's continuum of water at 25 °C, with SMD18's radii for Br and I and at least 2 Å for each metal. Elements past Kr have def2's scalar-relativistic core potentials, and there is no other relativity, no spin–orbit coupling and no counterpoise correction. The second continuum is C-PCM, with 1.2 times the van der Waals radii (1.32 Å for H, and at least 2.4 Å for metals) and no surface tensions. The values in a vacuum are on the same structures. There most ions with two or more negative charges don't bind their last electrons, which only the basis holds in. CCSD(T) is a composite estimate of its basis limit in a vacuum, with ωB97M-V's solvation energy added: Hartree–Fock in quadruple zeta, MP2's correlation extrapolated from triple and quadruple zeta (both by PySCF), and Psi4's DLPNO-CCSD(T) less its local MP2 in triple zeta, with its normal cut-offs, but for a tight one on pairs and looser ones on triples. The bases are jun-cc-pV(n+d)Z for H, B to F and Al to Cl, cc-pwCVnZ for the d block, and aug-cc-pwCVnZ less its highest diffuse shell for the heavier p block, with core potentials from Cu on. The d block's outer cores and the heavier p block's d shells are correlated, and other cores are frozen. On 14 small reactions of ours, the local approximation was 0.014 eV (0.6% of their mean size) from canonical CCSD(T) on average, and at most 0.04 eV (3%), and bound every complex a little too weakly.", "charges_and_bond_orders": "Charges, Wiberg's bond orders (both in intrinsic atomic orbitals) and frontier levels are ωB97M-V's in SMD. Atoms are numbered by their lines in that point's own structure, and angles are in degrees.", "free_energies": "A free energy adds to each method's energy the zero-point and thermal terms of a rigid rotor and harmonic oscillator, with Grimme's free-rotor entropy for soft modes, at 1 mol/L. Each state is the lowest arrangement that was found for it, with no symmetry number or entropy of conformers, so values are for one bond. Changes of conformer and of hydrogen bonds, the moves of protons away from an intermediate's centre or within the reactants' and products' complexes, and a metal's uptake of water are all taken to be fast.", "barriers_and_rates": "The barrier is the largest rise in free energy along the path, from the separate reactants, their complex, or any intermediate that is reached before that rise's top. B3LYP-D4, with estimated thermal terms, judges which minima off the path are so reached. But where such a minimum seemed deep enough to raise the barrier, and its way in lay within about 30 kJ/mol of that top, ωB97M-V at 25 °C settles it for all methods. Every method's barrier is along the path that is lowest by ωB97M-V, which needn't be its own lowest. Rates are Eyring's, with no tunnelling or recrossing. The continuum is that of pure water at 25 °C at every temperature, which is a rough stand-in for a hot or concentrated bath, and its own entropy is counted in the energy. Bringing molecules together costs a gas's entropy here, so a barrier from the separate reactants probably grows too fast with temperature, by roughly 15 kJ/mol in 100 K, and these rates give no reliable activation energy."}, "known_errors": "These calculations missed their check against measurements, in every method. On 31 measured rates of molecules in water, ωB97M-V's barriers are 13 kJ/mol (17%) off on average, which is over a hundredfold in rate. It orders 49 of 53 clearly different pairs of molecules' rates rightly, but its differences are about as far off as the measured ones are large. Against 19 etch rates of Si, Ge and their compounds, each taken as one site's barrier, it's 27 kJ/mol (30%) off, and orders only 16 of 21 clear pairs rightly, so it doesn't predict selectivities. Its 22 activation energies are 30 kJ/mol (51%) too low on average. No molecule tested an oxidation, fluoride's attack on Si, or any bond of Si or Ge but Si–O, and nothing tested HfO₂, ZrO₂, a low-k film or any III–V compound but AlN. For metals, ωB97M-V's barriers are 15 kJ/mol (29%) too low on average for eight exchanges on dissolved Al and Ga. Against nine etch rates of metals' oxides they are 44 (54%) too low, and order only 8 of 14 clear pairs rightly. In our own tests, three new searches in place of the one, with an earlier and less thorough way of following them up, moved 102 barriers by 4 kJ/mol (6%) on average, 13 of them by over 10, and by at most 26. Converging and vibrating the structures again in a triple-zeta basis on every atom moved 21 smaller cases' barriers by 1.2 kJ/mol (1.4%) on average, and by at most 4. The forces leave out the grid's response. Adding it, on a finer grid, moved 34 structures' free energies by 0.3 kJ/mol on average (0.4% of a typical barrier), and by at most 3.", "separate_reactants": {"about": "The zero of every level is the cluster alone at 1 mol/L, and the etchant together with its waters at 1 mol/L, each in the continuum. Its metal has taken up no more water there, so the other levels include any that it then binds.", "cluster": {"centre": "Ga2", "centre's_charge": 1.12, "centre's_neighbours": [{"atoms": "Ga2–P5", "group": "PH₂, which leaves", "length_ang": 2.334, "bond_order": 0.93, "charge": -0.23}, {"atoms": "Ga2–O1", "group": "OH", "length_ang": 1.851, "bond_order": 0.69, "charge": -0.94, "hydrogen_bonds_accepted": 0, "angle_from_the_leaving_atom": 122}, {"atoms": "Ga2–O3", "group": "OH", "length_ang": 1.849, "bond_order": 0.69, "charge": -0.94, "hydrogen_bonds_accepted": 0, "angle_from_the_leaving_atom": 123}, {"atoms": "Ga2–O4", "group": "OH₂", "length_ang": 2.085, "bond_order": 0.33, "charge": -0.68, "hydrogen_bonds_accepted": 0, "angle_from_the_leaving_atom": 106}], "highest_filled_eV": -9.185, "lowest_empty_eV": 0.52}, "etchant_with_its_waters": {"molecules": "HF + 3 H₂O", "highest_filled_eV": -11.694}}, "mechanism": "direct: no adduct of the new group was found to lie on the path", "lowest_path_found": [{"point": "the reactants' complex", "molecules": "GaH₇PO₃⁺ + F⁻ + 3 H₂O", "free_energy_at_25_C_kJ_per_mol": {"ωB97M-V": -11.1, "PBE0-D3(BJ)": -20.3, "r²SCAN-D4": -22.1, "LC-ωPBE-D3(BJ)": -15.0, "CCSD(T)": -2.6, "ωB97M-V in C-PCM": -18.3}, "energy_without_thermal_terms_by_ωB97M-V_kJ_per_mol": -66.5, "centre": "Ga2", "centre's_charge": 1.12, "centre's_neighbours": [{"atoms": "Ga2–P5", "group": "PH₂, which leaves", "length_ang": 2.324, "bond_order": 0.98, "charge": -0.2}, {"atoms": "Ga2–O1", "group": "OH₂", "length_ang": 1.931, "bond_order": 0.5, "charge": -0.76, "hydrogen_bonds_accepted": 0, "angle_from_the_leaving_atom": 112}, {"atoms": "Ga2–O3", "group": "OH", "length_ang": 1.852, "bond_order": 0.67, "charge": -0.88, "hydrogen_bonds_accepted": 1, "angle_from_the_leaving_atom": 127}, {"atoms": "Ga2–O4", "group": "OH₂", "length_ang": 1.969, "bond_order": 0.45, "charge": -0.73, "hydrogen_bonds_accepted": 0, "angle_from_the_leaving_atom": 108}]}, {"point": "saddle 1", "what": "Between the two ends of its descents, H16 moves from F6 to P5.", "unstable_mode_per_cm": "807i", "that_mode_mostly_changes": ["F6–H16", "P5–H16"], "free_energy_at_25_C_kJ_per_mol": {"ωB97M-V": 43.5, "PBE0-D3(BJ)": 28.0, "r²SCAN-D4": 23.5, "LC-ωPBE-D3(BJ)": 28.3, "CCSD(T)": 48.4, "ωB97M-V in C-PCM": 41.4}, "energy_without_thermal_terms_by_ωB97M-V_kJ_per_mol": -1.4, "centre": "Ga2", "centre's_charge": 1.19, "centre's_neighbours": [{"atoms": "Ga2–P5", "group": "PH₃, which leaves", "length_ang": 2.364, "bond_order": 0.77, "charge": 0.02}, {"atoms": "Ga2–O1", "group": "OH", "length_ang": 1.839, "bond_order": 0.71, "charge": -0.93, "hydrogen_bonds_accepted": 0, "angle_from_the_leaving_atom": 119}, {"atoms": "Ga2–O3", "group": "OH", "length_ang": 1.839, "bond_order": 0.71, "charge": -0.93, "hydrogen_bonds_accepted": 0, "angle_from_the_leaving_atom": 117}, {"atoms": "Ga2–O4", "group": "OH₂", "length_ang": 1.974, "bond_order": 0.42, "charge": -0.73, "hydrogen_bonds_accepted": 0, "angle_from_the_leaving_atom": 102}], "other_changing_bonds": [{"atoms": "P5–H16", "length_ang": 1.626, "bond_order": 0.61}, {"atoms": "F6–H16", "length_ang": 1.239, "bond_order": 0.31}], "other_imaginary_modes_counted_as_real_per_cm": ["10i"]}, {"point": "intermediate 1", "what": "an intermediate with the bond whole, and no new group other than water on the metal", "molecules": "GaH₈PO₄ + HF + 2 H₂O", "free_energy_at_25_C_kJ_per_mol": {"ωB97M-V": 7.6, "PBE0-D3(BJ)": 9.2, "r²SCAN-D4": -3.2, "LC-ωPBE-D3(BJ)": 2.2, "CCSD(T)": 19.7, "ωB97M-V in C-PCM": 0.6}, "energy_without_thermal_terms_by_ωB97M-V_kJ_per_mol": -46.5, "centre": "Ga2", "centre's_charge": 1.22, "centre's_neighbours": [{"atoms": "Ga2–P5", "group": "PH₃, which leaves", "length_ang": 2.639, "bond_order": 0.47, "charge": 0.24}, {"atoms": "Ga2–O1", "group": "OH", "length_ang": 1.867, "bond_order": 0.62, "charge": -0.9, "hydrogen_bonds_accepted": 1, "angle_from_the_leaving_atom": 86}, {"atoms": "Ga2–O3", "group": "OH", "length_ang": 1.848, "bond_order": 0.7, "charge": -0.93, "hydrogen_bonds_accepted": 0, "angle_from_the_leaving_atom": 97}, {"atoms": "Ga2–O8", "group": "OH₂", "length_ang": 2.084, "bond_order": 0.34, "charge": -0.71, "hydrogen_bonds_accepted": 0, "angle_from_the_leaving_atom": 174}, {"atoms": "Ga2–O9", "group": "OH", "length_ang": 1.909, "bond_order": 0.53, "charge": -0.81, "hydrogen_bonds_accepted": 1, "angle_from_the_leaving_atom": 86}]}, {"point": "saddle 2", "what": "Between the two ends of its descents, Ga2–F6 forms, Ga2–P5 breaks and H16 moves from F6 to O7.", "unstable_mode_per_cm": "51i", "that_mode_mostly_changes": ["Ga2–F6"], "free_energy_at_25_C_kJ_per_mol": {"ωB97M-V": 34.7, "PBE0-D3(BJ)": 35.6, "r²SCAN-D4": 24.6, "LC-ωPBE-D3(BJ)": 28.0, "CCSD(T)": 42.3, "ωB97M-V in C-PCM": 29.0}, "energy_without_thermal_terms_by_ωB97M-V_kJ_per_mol": -17.3, "centre": "Ga2", "centre's_charge": 1.18, "centre's_neighbours": [{"atoms": "Ga2–P5", "group": "PH₃, which leaves", "length_ang": 2.517, "bond_order": 0.55, "charge": 0.27}, {"atoms": "Ga2–O1", "group": "OH", "length_ang": 1.847, "bond_order": 0.69, "charge": -0.94, "hydrogen_bonds_accepted": 0, "angle_from_the_leaving_atom": 96}, {"atoms": "Ga2–O3", "group": "OH", "length_ang": 1.842, "bond_order": 0.68, "charge": -0.95, "hydrogen_bonds_accepted": 0, "angle_from_the_leaving_atom": 99}, {"atoms": "Ga2–O4", "group": "OH", "length_ang": 1.866, "bond_order": 0.62, "charge": -0.89, "hydrogen_bonds_accepted": 1, "angle_from_the_leaving_atom": 93}, {"atoms": "Ga2–F6", "group": "FH", "length_ang": 2.447, "bond_order": 0.16, "charge": -0.53, "hydrogen_bonds_accepted": 0, "angle_from_the_leaving_atom": 174}], "other_changing_bonds": [{"atoms": "F6–H16", "length_ang": 1.048, "bond_order": 0.51}, {"atoms": "O7–H16", "length_ang": 1.34, "bond_order": 0.31}]}, {"point": "the products' complex", "molecules": "GaH₄O₃F + H₃P + 3 H₂O", "free_energy_at_25_C_kJ_per_mol": {"ωB97M-V": -30.6, "PBE0-D3(BJ)": -27.2, "r²SCAN-D4": -35.0, "LC-ωPBE-D3(BJ)": -31.3, "CCSD(T)": -26.6, "ωB97M-V in C-PCM": -36.7}, "energy_without_thermal_terms_by_ωB97M-V_kJ_per_mol": -74.6, "centre": "Ga2", "centre's_charge": 1.43, "centre's_neighbours": [{"atoms": "Ga2–P5", "group": "PH₃, which leaves", "length_ang": 4.143, "bond_order": 0, "charge": 0.07}, {"atoms": "Ga2–O1", "group": "OH₂", "length_ang": 1.934, "bond_order": 0.46, "charge": -0.71, "hydrogen_bonds_accepted": 0}, {"atoms": "Ga2–O3", "group": "OH", "length_ang": 1.823, "bond_order": 0.73, "charge": -0.93, "hydrogen_bonds_accepted": 0}, {"atoms": "Ga2–O4", "group": "OH", "length_ang": 1.832, "bond_order": 0.69, "charge": -0.88, "hydrogen_bonds_accepted": 1}, {"atoms": "Ga2–F6", "group": "F", "length_ang": 1.843, "bond_order": 0.53, "charge": -0.61, "hydrogen_bonds_accepted": 1}], "imaginary_modes_counted_as_real_per_cm": ["21i", "10i"]}], "barrier": {"at_25_C_kJ_per_mol": {"ωB97M-V": 75.3, "PBE0-D3(BJ)": 73.0, "r²SCAN-D4": 63.1, "LC-ωPBE-D3(BJ)": 60.4, "CCSD(T)": 75.0, "ωB97M-V in C-PCM": 84.7}, "range_over_the_methods_kJ_per_mol": 24.3, "that_range_as_percent_of_ωB97M-V's_barrier": 32, "by_ωB97M-V_it_runs": "from intermediate 2, a side well that is reached more easily than that top, to saddle 1", "its_parts_by_ωB97M-V_kJ_per_mol": {"energy_in_a_vacuum": 127.9, "the_continuum": -36.9, "zero_point_energy": -16.0, "thermal_enthalpy": -0.2, "minus_T_times_entropy": 0.6}, "the_same_rise_by_the_structures'_B3LYP-D4_kJ_per_mol": 70.1}, "rates": [{"celsius": 25, "barrier_by_ωB97M-V_kJ_per_mol": 75.3, "log10_of_the_rate_per_second_with_1_mol_per_L_of_etchant": {"ωB97M-V": -0.4, "PBE0-D3(BJ)": 0.0, "r²SCAN-D4": 1.7, "LC-ωPBE-D3(BJ)": 2.2, "CCSD(T)": -0.3, "ωB97M-V in C-PCM": -2.0}}, {"celsius": 80, "barrier_by_ωB97M-V_kJ_per_mol": 75.3, "log10_of_the_rate_per_second_with_1_mol_per_L_of_etchant": {"ωB97M-V": 1.7, "PBE0-D3(BJ)": 1.9, "r²SCAN-D4": 3.4, "LC-ωPBE-D3(BJ)": 3.9, "CCSD(T)": 1.8, "ωB97M-V in C-PCM": 0.3}}], "another_path": {"mechanism": "binding first: the metal takes a new group, beside its waters or in place of one, and the bond breaks afterwards", "points": ["the reactants' complex", {"point": "saddle 3", "what": "Between the two ends of its descents, Ga2–F6 forms, Ga2–O4 breaks, H16 moves from F6 to O8, H18 moves from O7 to O1 and H19 moves from O8 to O7.", "unstable_mode_per_cm": "52i", "that_mode_mostly_changes": ["Ga2–F6", "O8–H16"], "free_energy_at_25_C_kJ_per_mol": {"ωB97M-V": 21.9, "PBE0-D3(BJ)": 21.5, "r²SCAN-D4": 12.5, "LC-ωPBE-D3(BJ)": 25.6, "CCSD(T)": 33.2, "ωB97M-V in C-PCM": 15.1}, "energy_without_thermal_terms_by_ωB97M-V_kJ_per_mol": -37.1, "centre": "Ga2", "centre's_charge": 1.07, "centre's_neighbours": [{"atoms": "Ga2–P5", "group": "PH₂, which leaves", "length_ang": 2.34, "bond_order": 0.93, "charge": -0.23}, {"atoms": "Ga2–O1", "group": "OH", "length_ang": 1.894, "bond_order": 0.57, "charge": -0.85, "hydrogen_bonds_accepted": 2, "angle_from_the_leaving_atom": 124}, {"atoms": "Ga2–O3", "group": "OH", "length_ang": 1.857, "bond_order": 0.68, "charge": -0.94, "hydrogen_bonds_accepted": 0, "angle_from_the_leaving_atom": 127}, {"atoms": "Ga2–O4", "group": "OH₂", "length_ang": 2.15, "bond_order": 0.32, "charge": -0.71, "hydrogen_bonds_accepted": 0, "angle_from_the_leaving_atom": 99}, {"atoms": "Ga2–F6", "group": "FH", "length_ang": 2.335, "bond_order": 0.2, "charge": -0.54, "hydrogen_bonds_accepted": 0, "angle_from_the_leaving_atom": 85}], "other_changing_bonds": [{"atoms": "F6–H16", "length_ang": 1.073, "bond_order": 0.48}, {"atoms": "O8–H16", "length_ang": 1.298, "bond_order": 0.34}]}, {"point": "intermediate 2", "what": "an intermediate with the bond whole, and a new group other than water on the metal", "molecules": "GaH₅PO₂F + 4 H₂O", "free_energy_at_25_C_kJ_per_mol": {"ωB97M-V": -31.8, "PBE0-D3(BJ)": -37.4, "r²SCAN-D4": -38.5, "LC-ωPBE-D3(BJ)": -32.1, "CCSD(T)": -26.5, "ωB97M-V in C-PCM": -43.2}, "energy_without_thermal_terms_by_ωB97M-V_kJ_per_mol": -92.4, "centre": "Ga2", "centre's_charge": 1.15, "centre's_neighbours": [{"atoms": "Ga2–P5", "group": "PH₂, which leaves", "length_ang": 2.327, "bond_order": 0.96, "charge": -0.21}, {"atoms": "Ga2–O1", "group": "OH", "length_ang": 1.878, "bond_order": 0.59, "charge": -0.85, "hydrogen_bonds_accepted": 2, "angle_from_the_leaving_atom": 118}, {"atoms": "Ga2–O3", "group": "OH₂", "length_ang": 1.956, "bond_order": 0.45, "charge": -0.73, "hydrogen_bonds_accepted": 0, "angle_from_the_leaving_atom": 115}, {"atoms": "Ga2–F6", "group": "F", "length_ang": 1.84, "bond_order": 0.56, "charge": -0.65, "hydrogen_bonds_accepted": 0, "angle_from_the_leaving_atom": 116}]}, {"point": "saddle 4", "what": "Between the two ends of its descents, H12 moves from O4 to P5.", "unstable_mode_per_cm": "1114i", "that_mode_mostly_changes": ["O4–H12", "P5–H12"], "free_energy_at_25_C_kJ_per_mol": {"ωB97M-V": 43.9, "PBE0-D3(BJ)": 26.5, "r²SCAN-D4": 20.8, "LC-ωPBE-D3(BJ)": 30.8, "CCSD(T)": 50.8, "ωB97M-V in C-PCM": 33.2}, "energy_without_thermal_terms_by_ωB97M-V_kJ_per_mol": -13.2, "centre": "Ga2", "centre's_charge": 1.21, "centre's_neighbours": [{"atoms": "Ga2–P5", "group": "PH₃, which leaves", "length_ang": 2.361, "bond_order": 0.77, "charge": 0.02}, {"atoms": "Ga2–O1", "group": "OH", "length_ang": 1.864, "bond_order": 0.64, "charge": -0.89, "hydrogen_bonds_accepted": 1, "angle_from_the_leaving_atom": 106}, {"atoms": "Ga2–O3", "group": "OH", "length_ang": 1.862, "bond_order": 0.63, "charge": -0.9, "hydrogen_bonds_accepted": 1, "angle_from_the_leaving_atom": 113}, {"atoms": "Ga2–F6", "group": "F", "length_ang": 1.841, "bond_order": 0.56, "charge": -0.65, "hydrogen_bonds_accepted": 0, "angle_from_the_leaving_atom": 113}], "other_changing_bonds": [{"atoms": "O4–H12", "length_ang": 1.314, "bond_order": 0.33}, {"atoms": "P5–H12", "length_ang": 1.639, "bond_order": 0.6}]}, {"point": "intermediate 3", "what": "an intermediate with the bond whole, and a new group other than water on the metal", "molecules": "GaH₇PO₃F + 3 H₂O", "free_energy_at_25_C_kJ_per_mol": {"ωB97M-V": -14.0, "PBE0-D3(BJ)": -9.5, "r²SCAN-D4": -21.7, "LC-ωPBE-D3(BJ)": -15.4, "CCSD(T)": -5.2, "ωB97M-V in C-PCM": -24.3}, "energy_without_thermal_terms_by_ωB97M-V_kJ_per_mol": -70.2, "centre": "Ga2", "centre's_charge": 1.26, "centre's_neighbours": [{"atoms": "Ga2–P5", "group": "PH₃, which leaves", "length_ang": 2.688, "bond_order": 0.44, "charge": 0.22}, {"atoms": "Ga2–O1", "group": "OH", "length_ang": 1.857, "bond_order": 0.64, "charge": -0.89, "hydrogen_bonds_accepted": 1, "angle_from_the_leaving_atom": 93}, {"atoms": "Ga2–O3", "group": "OH", "length_ang": 1.845, "bond_order": 0.69, "charge": -0.93, "hydrogen_bonds_accepted": 0, "angle_from_the_leaving_atom": 94}, {"atoms": "Ga2–O4", "group": "OH₂", "length_ang": 2.038, "bond_order": 0.37, "charge": -0.71, "hydrogen_bonds_accepted": 0, "angle_from_the_leaving_atom": 173}, {"atoms": "Ga2–F6", "group": "F", "length_ang": 1.864, "bond_order": 0.49, "charge": -0.62, "hydrogen_bonds_accepted": 1, "angle_from_the_leaving_atom": 81}]}, {"point": "saddle 5", "what": "Between the two ends of its descents, Ga2–P5 breaks.", "unstable_mode_per_cm": "46i", "that_mode_mostly_changes": ["Ga2–P5"], "free_energy_at_25_C_kJ_per_mol": {"ωB97M-V": -18.6, "PBE0-D3(BJ)": -9.8, "r²SCAN-D4": -20.9, "LC-ωPBE-D3(BJ)": -16.5, "CCSD(T)": -10.6, "ωB97M-V in C-PCM": -33.0}, "energy_without_thermal_terms_by_ωB97M-V_kJ_per_mol": -71.9, "note": "By ωB97M-V, with the thermal terms, it lies under a neighbouring minimum, and so is no barrier from that side.", "centre": "Ga2", "centre's_charge": 1.33, "centre's_neighbours": [{"atoms": "Ga2–P5", "group": "PH₃, which leaves", "length_ang": 3.146, "bond_order": 0.22, "charge": 0.12}, {"atoms": "Ga2–O1", "group": "OH", "length_ang": 1.841, "bond_order": 0.66, "charge": -0.89, "hydrogen_bonds_accepted": 1, "angle_from_the_leaving_atom": 86}, {"atoms": "Ga2–O3", "group": "OH", "length_ang": 1.842, "bond_order": 0.68, "charge": -0.9, "hydrogen_bonds_accepted": 1, "angle_from_the_leaving_atom": 87}, {"atoms": "Ga2–O4", "group": "OH₂", "length_ang": 1.967, "bond_order": 0.43, "charge": -0.71, "hydrogen_bonds_accepted": 0, "angle_from_the_leaving_atom": 176}, {"atoms": "Ga2–F6", "group": "F", "length_ang": 1.828, "bond_order": 0.55, "charge": -0.64, "hydrogen_bonds_accepted": 0, "angle_from_the_leaving_atom": 75}]}, "the products' complex"], "barrier_at_25_C_kJ_per_mol": {"ωB97M-V": 75.8, "PBE0-D3(BJ)": 63.9, "r²SCAN-D4": 59.3, "LC-ωPBE-D3(BJ)": 62.8, "CCSD(T)": 77.4, "ωB97M-V in C-PCM": 76.4}}, "net_reaction": {"about": "That bond's reaction with the neutral reagent, between separate molecules in the continuum with no explicit water, each at 1 mol/L but for water, which is pure. Against eight measured equilibria, ωB97M-V's net reactions are 28 kJ/mol (109%) too favourable for the four in which HF replaces a borate's OH, and 6 (47%) off on average for the rest. Against the NBS tables (Wagman et al., J. Phys. Chem. Ref. Data 11, Suppl. 2, 1982), ωB97M-V in SMD hydrates a lone HF 14 kJ/mol (43%) too weakly, and a water 4 kJ/mol (16%) too strongly, which by itself makes the side with HF too high.", "smiles": "F + [OH][Ga]([OH])(<-[OH2])[PH2] >> P + [OH][Ga]([OH])(<-[OH2])[F]", "free_energy_at_25_C_kJ_per_mol": {"ωB97M-V": -60.4, "PBE0-D3(BJ)": -49.2, "r²SCAN-D4": -60.1, "LC-ωPBE-D3(BJ)": -59.2, "CCSD(T)": -55.8, "ωB97M-V in C-PCM": -59.9}, "energy_without_thermal_terms_by_ωB97M-V_kJ_per_mol": -50.4}, "other_saddles_or_held_points": {"about": "These are the structures' own B3LYP-D4 energies, with no thermal terms, above the reactants' complex. None is on the paths above.", "list": [{"between": ["the reactants' complex", "an intermediate with the bond whole, and a new group other than water on the metal"], "is_a_saddle": true, "energy_kJ_per_mol": 42.4, "changing_bonds_ang": ["Ga–O 2.12", "Ga–F 2.44"]}, {"between": ["intermediate 3", "intermediate 1"], "is_a_saddle": true, "energy_kJ_per_mol": 47.0, "changing_bonds_ang": ["Ga–F 2.61"]}]}, "starts_in_the_search": 9805, "series": ["Ga(OH)₂(H₂O) bound to an element of group V, in which what changes is the group that leaves", "M(OH)₂(H₂O)–PH₂, in which what changes is the element M", "Ga(OH)₂(H₂O)–PH₂ with each etchant"], "structures_ang": {"the separate cluster": ["O -1.151 -0.376 1.801", "Ga -0.416 0.372 0.276", "O -0.012 2.095 0.812", "O 1.518 -0.405 0.326", "P -1.247 -0.120 -1.848", "H -1.547 -1.241 1.620", "H 0.282 2.644 0.070", "H 1.588 -1.322 0.006", "H 1.930 -0.399 1.209", "H -0.044 0.250 -2.509", "H -0.902 -1.498 -1.764"], "the reactants' complex": ["O 0.751 -1.590 -0.194", "Ga -0.781 -0.712 0.587", "O -0.102 -0.291 2.258", "O -0.769 0.989 -0.405", "P -2.765 -1.824 0.111", "F 0.745 -1.644 -2.548", "O 1.491 2.269 -0.100", "O 2.227 1.021 2.177", "O -0.895 0.359 -2.950", "H 0.772 -1.621 -1.341", "H -0.777 0.045 2.866", "H -0.872 0.817 -1.395", "H 0.084 1.523 -0.291", "H -3.558 -0.894 0.839", "H -2.634 -2.730 1.199", "H 1.599 -1.237 0.120", "H 1.851 1.865 0.735", "H 1.394 3.215 0.090", "H 1.379 0.504 2.268", "H 2.925 0.356 2.077", "H -0.302 -0.438 -2.896", "H -1.765 0.017 -3.209"], "saddle 1": ["O -2.407 -2.485 0.123", "Ga -1.783 -0.875 0.756", "O -3.198 -0.032 1.574", "O -1.415 0.197 -0.861", "P 0.292 -0.817 1.887", "F 1.833 1.443 1.053", "O 0.495 -0.939 -2.232", "O -0.361 2.496 -0.118", "O 2.673 0.373 -1.276", "H -1.685 -3.066 -0.157", "H -2.913 0.744 2.079", "H -0.710 -0.238 -1.443", "H -1.046 1.106 -0.625", "H 0.043 -0.924 3.268", "H 0.946 -2.037 1.627", "H 1.223 0.457 1.492", "H 0.462 -0.782 -3.188", "H 1.321 -0.483 -1.917", "H -0.110 3.084 -0.846", "H 0.488 2.212 0.297", "H 3.425 -0.206 -1.083", "H 2.427 0.773 -0.409"], "intermediate 1": ["O -0.030 1.223 1.147", "Ga 0.847 -0.354 0.666", "O 2.397 -0.971 1.461", "O 0.382 1.750 -2.489", "P -0.834 -1.564 2.300", "F -2.227 -1.110 -1.213", "O -1.816 1.605 -0.885", "O 2.013 0.677 -0.720", "O 0.063 -1.425 -0.706", "H 0.555 1.987 1.034", "H 2.226 -1.547 2.220", "H 1.452 1.108 -1.438", "H 0.566 2.676 -2.706", "H -0.861 -2.972 2.380", "H -0.746 -1.247 3.670", "H -0.469 1.761 -1.973", "H -1.238 1.510 -0.084", "H -2.204 -1.309 2.084", "H -2.122 0.690 -1.052", "H 2.679 0.133 -1.172", "H 0.555 -1.357 -1.540", "H -1.186 -1.264 -0.983"], "saddle 2": ["O -1.659 -2.594 0.914", "Ga -0.914 -1.030 0.271", "O -0.110 -1.127 -1.384", "O -0.493 0.355 1.447", "P -3.087 0.037 -0.419", "F 1.144 -1.977 1.196", "O 2.985 -0.702 0.369", "O 1.872 0.977 -1.353", "O 0.216 2.546 0.080", "H -0.967 -3.187 1.242", "H 2.626 -0.019 -0.271", "H 0.263 0.115 2.004", "H -0.099 1.764 0.617", "H -2.970 1.334 -0.953", "H -4.081 0.229 0.558", "H 1.960 -1.420 0.846", "H 0.564 -0.429 -1.490", "H 3.409 -0.203 1.087", "H 2.412 1.449 -2.004", "H -3.818 -0.611 -1.433", "H 1.307 1.660 -0.898", "H -0.560 2.833 -0.426"], "the products' complex": ["O 0.366 1.009 0.721", "Ga -0.734 -0.454 1.346", "O -2.148 0.169 2.313", "O 0.483 -1.501 2.228", "P -1.854 2.877 -0.848", "F -1.296 -1.251 -0.218", "O 0.232 -0.960 -2.442", "O 2.824 -1.870 0.921", "O 2.166 0.120 -0.824", "H -0.169 1.691 0.246", "H -2.764 0.672 1.757", "H 0.087 -2.288 2.632", "H 1.966 -1.812 1.420", "H -2.065 2.670 -2.234", "H -3.185 2.597 -0.449", "H 0.405 -1.828 -2.836", "H 2.829 -2.756 0.527", "H -0.366 -1.137 -1.682", "H 2.502 -0.632 -0.270", "H -1.996 4.286 -0.880", "H 1.589 -0.308 -1.504", "H 1.127 0.703 0.077"], "saddle 3": ["O -0.404 -0.031 0.952", "Ga 0.949 0.616 -0.204", "O 0.449 0.196 -1.943", "O 0.046 2.561 -0.361", "P 3.080 1.252 0.522", "F 1.842 -1.541 -0.234", "O -1.865 -1.988 -0.120", "O 0.300 -3.169 -0.999", "O -2.233 1.935 0.898", "H -0.056 -0.260 1.827", "H 0.054 0.970 -2.369", "H -0.865 2.520 0.047", "H 0.529 3.243 0.134", "H 3.028 0.464 1.704", "H 2.652 2.444 1.168", "H 1.160 -2.283 -0.602", "H -2.327 -2.466 0.586", "H -1.364 -1.253 0.336", "H -0.596 -2.803 -0.709", "H 0.283 -3.195 -1.970", "H -2.968 1.681 0.319", "H -1.694 1.108 1.020"], "intermediate 2": ["O 0.018 -0.541 1.496", "Ga 1.418 0.416 0.690", "O 0.804 0.485 -1.165", "O -1.412 1.865 -1.321", "P 2.001 2.479 1.597", "F 2.795 -0.784 0.471", "O -0.626 -2.839 0.256", "O 0.236 -1.880 -2.120", "O -2.344 0.657 0.913", "H 0.122 -0.598 2.459", "H -0.027 1.052 -1.277", "H -1.844 1.489 -0.507", "H -1.277 2.806 -1.130", "H 0.788 3.088 1.171", "H 2.734 2.884 0.447", "H -0.058 -2.341 -1.289", "H -0.371 -2.036 0.786", "H -0.097 -3.565 0.622", "H 1.030 -2.354 -2.412", "H 0.606 -0.423 -1.569", "H -2.989 -0.039 0.719", "H -1.509 0.179 1.161"], "saddle 4": ["O -1.365 2.065 0.511", "Ga 0.339 2.102 -0.242", "O 0.225 1.430 -1.975", "O 0.223 -1.713 1.632", "P 1.697 0.793 1.178", "F 0.910 3.848 -0.354", "O 0.813 -2.843 -0.725", "O -0.924 -1.048 -1.785", "O -2.024 -0.513 0.776", "H -2.012 2.559 -0.015", "H 1.088 1.420 -2.417", "H 0.965 -0.634 1.521", "H -0.675 -1.338 1.409", "H 2.034 1.554 2.313", "H 2.951 0.634 0.559", "H -1.863 0.474 0.726", "H 0.485 -2.228 0.814", "H 1.723 -2.637 -0.990", "H -0.484 -0.168 -1.910", "H -1.440 -0.934 -0.958", "H -2.910 -0.632 1.146", "H 0.242 -2.191 -1.214"], "intermediate 3": ["O 0.687 1.604 0.377", "Ga -0.804 0.576 0.786", "O -1.945 0.833 2.214", "O 0.358 -0.624 1.954", "P -2.371 1.910 -0.943", "F -1.186 -0.827 -0.380", "O 0.309 -2.959 -1.039", "O 2.219 -1.854 0.617", "O 2.931 0.495 -0.594", "H 0.472 2.421 -0.095", "H -2.710 1.382 1.994", "H -0.147 -1.282 2.458", "H 1.095 -1.131 1.468", "H -1.929 1.934 -2.282", "H -3.661 1.372 -1.134", "H 0.486 -2.929 -1.992", "H 1.656 -2.334 -0.036", "H -0.279 -2.190 -0.862", "H 2.573 -1.074 0.118", "H -2.709 3.271 -0.784", "H 2.860 0.467 -1.560", "H 2.094 0.939 -0.285"], "saddle 5": ["O 1.206 1.373 -0.270", "Ga -0.228 0.391 0.337", "O -1.306 0.822 1.768", "O 0.812 -0.966 1.309", "P -1.993 2.378 -1.346", "F -1.008 -0.654 -0.944", "O 2.185 -2.473 -0.314", "O -1.036 -1.523 3.176", "O 2.751 -0.265 -1.787", "H 0.938 2.182 -0.730", "H -2.093 1.328 1.519", "H 0.253 -1.423 1.993", "H 1.300 -1.639 0.733", "H -1.734 2.288 -2.737", "H -3.354 1.993 -1.418", "H 2.414 -1.739 -0.944", "H -1.386 -0.675 2.809", "H 1.640 -3.091 -0.825", "H -1.709 -2.188 2.965", "H -2.227 3.776 -1.320", "H 2.389 -0.278 -2.686", "H 2.186 0.385 -1.290"]}, "run_times": ["search by a learned potential (OrbMol-v2) plus a model of solvation, 6 runs (11 to 22 atoms): 83 to 1,570 s each on 16 vCPUs (AMD EPYC, Intel Xeon).", "convergence of saddles, with the descents to their ends, by B3LYP-D4 in C-PCM water, in PySCF, 9 runs (22 atoms): 332 to 896 s each on 8 vCPUs (AMD EPYC, Intel Xeon).", "relaxation of the lowest candidates by B3LYP-D4 in C-PCM water, in PySCF, 5 runs (22 atoms): 305 to 452 s each on 8 vCPUs (AMD EPYC, Intel Xeon).", "vibrations by B3LYP-D4 in C-PCM water, in PySCF, 10 runs (22 atoms): 421 to 815 s each on 16 vCPUs (AMD EPYC, Intel Xeon).", "def2-TZVPD single points in PySCF, in four functionals in SMD water, and in ωB97M-V also in C-PCM and a vacuum, 17 runs (2 to 22 atoms): 11 to 736 s each on 4 vCPUs (AMD EPYC, Intel Xeon).", "relaxation of the lowest candidates by B3LYP-D4 in C-PCM water, in PySCF, 9 runs (2 to 11 atoms): 12 to 141 s each on 4 vCPUs (AMD EPYC, Intel Xeon).", "vibrations by B3LYP-D4 in C-PCM water, in PySCF, 6 runs (2 to 11 atoms): 7 to 197 s each on 4 vCPUs (AMD EPYC, Intel Xeon).", "search by a learned potential (OrbMol-v2) plus a model of solvation, 3 runs (2 to 9 atoms): 11 to 130 s each on 4 vCPUs (AMD EPYC)."]}